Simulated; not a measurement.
{"formula": "K3PaSi2O8", "space_group": "P-3m1", "property": "band gap", "method": {"name": "HSE06, without phonons or spin–orbit coupling, but for the values that name the coupling", "program": "dft", "known_error": "In our three tests on gaps that end in an empty f level, HSE06 without spin–orbit coupling lay 0 to 1.1 eV above the measured optical gap."}, "notes": ["The change that spin–orbit coupling makes to the gap is from HSE06 made self-consistent with it.", "The remaining notes are on the crystal's structure and ground state.", "Few compounds of Pa have been made, so a missing competing phase is likelier than usual."], "structure": {"cell": {"a": 5.672, "c": 8.123}, "sites": [["K", "1a", 0, 0, 0], ["K", "2d", "1/3", "2/3", 0.2341], ["Pa", "1b", 0, 0, 0.5], ["Si", "2d", "1/3", "2/3", 0.7356], ["O", "2d", "1/3", "2/3", 0.9288], ["O", "6i", 0.1775, 0.8225, 0.6584]], "relaxed_in": "r²SCAN", "starting_structure": "a calculated one from the Alexandria database"}, "values": {"band_gap_eV": 4.31, "gap_type": "indirect, but nearly direct", "valence_top_at": "Γ", "conduction_bottom_at": "A", "least_direct_gap_eV": 4.32, "least_direct_gap_at": "Γ", "band_gap_with_spin_orbit_eV": 4.2, "least_direct_gap_with_spin_orbit_eV": 4.21}, "ground_state": {"method": "r²SCAN", "program": "dft", "energy_above_hull_meV_per_atom": 39, "band_gap_eV": 2.76, "band_gap_with_spin_orbit_eV": 2.66, "magnetic_order": "none"}, "run_times": {"this_property": ["HSE06 single point with band energies (14 atoms, 48 k-points, bands at 4 k-points): 65 s on 16 vCPUs (Intel Xeon).", "HSE06 single point (14 atoms, 18 k-points): 14 s on 16 vCPUs (Intel Xeon).", "HSE06+SOC single point (14 atoms, 18 k-points): 1.7 min on 16 vCPUs (Intel Xeon).", "Together these used 48 vCPU-minutes."]}}